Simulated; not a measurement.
{"formula": "ScPdSb", "space_group": "F-43m", "property": "effective masses", "method": {"name": "r²SCAN without spin–orbit coupling or phonons, as the bare bands' conductivity masses, averaged over each edge's carriers at 300 K", "program": "The DFT code and BoltzTraP2 26.3.1", "known_error": "In our tests against HSE06 with spin–orbit coupling, r²SCAN's mean masses were 8% off for the electrons of 12 semiconductors and 13% off for the holes of nine, which were mostly too light."}, "notes": ["The distance to the next band is the least at one k-point, among the states within 0.1 eV of the edge.", "Spin–orbit coupling on its heavy atoms can change the masses markedly.", "Spin–orbit coupling splits a degenerate valence top, and in our tests on nine cubic crystals made the holes' density-of-states mass 1.8 times lighter."], "caution": "The crystal's structure or ground state is in some doubt; see the notes after the results.", "structure": {"cell": {"a": 6.342}, "sites": [["Sc", "4a", 0, 0, 0], ["Pd", "4c", 0.25, 0.25, 0.25], ["Sb", "4b", 0.5, 0.5, 0.5]], "relaxed_in": "r²SCAN", "starting_structure": "a calculated one from the Materials Project"}, "values": {"electron_mass_mₑ": 0.75, "electron_density_of_states_mass_mₑ": 2.6, "effective_density_of_conduction_states_at_300_K_per_cm3": 1.1e+20, "conduction_bottom_at": "X", "distance_to_the_next_conduction_band_eV": 0.94, "hole_mass_mₑ": 0.34, "hole_density_of_states_mass_mₑ": 1.1, "effective_density_of_valence_states_at_300_K_per_cm3": 2.8e+19, "valence_top_at": "Γ", "distance_to_the_next_valence_band_eV": 0.0}, "ground_state": {"method": "r²SCAN", "program": "dft", "energy_above_hull_meV_per_atom": 0, "magnetic_order": "none"}, "notes_on_the_results": {"notes": ["Three bands meet at the valence top.", "The remaining notes are on the crystal's structure and ground state.", "Without spin–orbit coupling, a narrow gap in r²SCAN of a compound of Sb, Te, Hg or Tl can be too wide as well as too narrow."]}, "run_times": {"this_property": ["r²SCAN single point with band energies, 7 runs (3 atoms, 7×7×7 k-mesh): from 3 s (bands at 113 k-points) to 16 s (bands at 320 k-points) on 4 vCPUs, summing to 51 s.", "BoltzTraP2, band interpolation and Boltzmann transport (3 atoms, 4 bands, 451 irreducible k-points): 28 s on 4 vCPUs (Intel Xeon).", "Together these used 5.3 vCPU-minutes."]}}